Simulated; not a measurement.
{"formula": "PrOBr", "space_group": "P4/nmm", "property": "point defect", "of": {"defect": "interstitial O"}, "method": {"name": "r²SCAN+rVV10 supercell at one k-point, searched from several starting structures in PBEsol, relaxed in VASP, given its energies by single points in our DFT code, corrected for its size, and set against HSE06's band edges", "program": "VASP 6.6.1 for the supercells' structures, with our DFT code for their energies, our DFT code for the band edges and the permittivity, and pydefect 0.10.1 for the correction", "known_error": "This sort of defect wasn't checked systematically, but donors' levels deeper than 0.1 eV were 0.4 eV from measured ones on average, and anion vacancies' 0.6 eV; formation energies were 0.5 eV off for Schottky and Frenkel pairs, nearly all in halides, and a like calculation of neutral oxygen vacancies was 0.8 eV off. All those tests but the oxygen vacancies' had VASP's energies for the supercells, and not our DFT code's. The cells weren't relaxed again in our DFT code, which would usually change the energies only slightly. A capture's relaxation and emission peak are more sensitive to that."}, "notes": ["Charges from +2 to −2 were calculated, in a supercell of 48 atoms whose images lie 11.0 Å apart. There, at one mean-value k-point, away from Γ, VASP relaxed 18 defect structures with PBEsol, and then, with r²SCAN+rVV10, the best at each charge that the defect held. A relaxation stops, often at its first step in the second functional, once it is predicted to gain under 4 meV more in the first or 8 meV in the second, and that gain is counted. One that runs out of steps may have up to 50 meV left. The size correction (after Kumagai and Oba) uses a static permittivity of 10.6 to 13.8 by axis.", "The remaining notes are on the crystal's structure and ground state.", "Pr is calculated as trivalent, with its 4f electrons held in the core, so their moment and levels are left out. Its PAW file is pslibrary's, regenerated with an added f projector that was set by agreement with VASP.", "Pr's filled 4f level can really lie above the anions' bands, and narrow the gap greatly.", "The gap in r²SCAN+rVV10 is usually too narrow, unless a real 4f level lies inside it."], "caution": "Some of these results are doubtful; see the notes after them.", "values": {"host_band_gap_eV": 5.53, "stable_charges": [2, 0, -1, -2], "further_charges_may_be_stable": true, "transition_levels": [{"charges": "+2/0", "above_valence_band_eV": 0.24, "below_conduction_band_eV": 5.29}, {"charges": "0/-1", "above_valence_band_eV": 2.89, "below_conduction_band_eV": 2.63}, {"charges": "-1/-2", "above_valence_band_eV": 3.33, "below_conduction_band_eV": 2.19}], "formation_energy_with_fermi_level_at_valence_band_top_eV": {"+2": 1.65, "+1": 1.9, "0": 2.12, "-1": 5.02, "-2": 8.35}, "formation_energy_with_fermi_level_in_mid_gap_eV": 2.12, "growth_for_these_energies": {"favours_the_defect": "most", "chemical_potentials_from_elements_at_0_K_eV": {"O": -1.1}, "in_equilibrium_with": ["O₂ gas at 1000 K and 1 bar"]}, "opposite_growth": {"chemical_potentials_from_elements_at_0_K_eV": {"O": -6.46}, "in_equilibrium_with": ["solid Pr₄O₃Br₄ from OQMD"], "adds_to_formation_energy_eV": 5.36}, "unpaired_electrons": {"+2": 0, "0": 0, "-1": 1, "-2": 0}, "capture_of_a_carrier": {"charge_before": -1, "captures": "hole", "zero_phonon_line_eV": 2.89, "relaxation_energy_eV": 1.8, "mean_phonon_energy_meV": 16, "huang_rhys_factor": 113.9, "classical_barrier_to_nonradiative_capture_eV": 0.17, "emission_peak_if_radiative_eV": 1.09, "emission_width_at_300_K_eV": 0.73}}, "structure": {"origin_choice": 2, "cell": {"a": 4.107, "c": 7.364}, "sites": [["Pr", "2c", 0.25, 0.25, 0.1613], ["O", "2a", 0.75, 0.25, 0], ["Br", "2c", 0.25, 0.25, 0.636]], "relaxed_in": "r²SCAN+rVV10", "starting_structure": "a measured one from the Crystallography Open Database"}, "ground_state": {"method": "r²SCAN+rVV10", "program": "our DFT code", "energy_above_hull_meV_per_atom": 0, "magnetic_order_without_4f_moments": "none"}, "notes_on_the_results": {"notes": ["Aligned by the mean electrostatic potential, HSE06's valence-band top lies 0.55 eV below r²SCAN+rVV10's, and its conduction-band bottom 0.22 eV above r²SCAN+rVV10's, whose gap is 4.76 eV with the supercell's settings. The 4f electrons of Pr are held in the core, so any band edge, level or trapping that they would bring is left out. Unless it is said below, a deep level stays put while those edges move, so its depth changes by that edge's shift.", "The formation energies and levels are from single points in our DFT code with r²SCAN+rVV10, at the same k-point, on the structures that VASP relaxed: the perfect cell's and the defect's at charges of +2, +1, 0, −1 and −2. The elements' energies are our DFT code's too, as the chemical potentials are. The structures, the spins, the orbitals that decide which states count and the relaxation that follows a capture are VASP's. So are r²SCAN's own gap and band edges above, and the energy by which the perfect crystal traps a carrier, which therefore compares only roughly with the energies here. Our DFT code holds the 4f electrons of Pr in the core too, with an f projector that was set by agreement with VASP.", "The level (+2/0) takes more than one electron at once, but there the charge +1 lies 0.02 eV higher, so near that a negative U isn't shown.", "At a charge of −2, it has 2 Pr at 2.14 Å. At a charge of −1, with one unpaired electron and 69% of the atoms' spin on one O, it has 2 Pr at 2.35 Å, 2 Br at 2.48 Å and 1 O at 2.74 Å. At a charge of 0, it has 1 Br at 1.80 Å. At a charge of +2, it has 1 O at 1.45 Å.", "The competing phases have Pr only as trivalent, so a real phase with another valence could raise the defect's least cost. From its element at 0 K, whatever else that would form, it costs 1.10 eV less.", "At a charge of −1 the defect can capture a hole from the valence-band top, which frees 2.89 eV. The atoms then move, by 7.8 amu^½ Å in mass-weighted distance, and give 1.80 eV to phonons, so the emission peaks at 1.09 eV. Of that relaxation, 0.27 eV is the correction for the cell's size, mostly for the ions' polarisation beyond it. The motion and its forces are only those within the cell. By the forces that set off that motion, the phonons' mean energy is 16 meV, and so the Huang–Rhys factor is 114. That makes the band 0.40 eV wide at half its height in the cold, and 0.73 eV at 300 K. The two states' parabolas cross 0.17 eV up, which is the classical barrier to capture without light. Any error in HSE06's gap passes into these energies. Stiff modes rule the phonons' mean energy, so the Huang–Rhys factor is a lower bound. The hole is taken from its band's edge, though by this method it first traps itself in this crystal, by 0.19 eV, which would lower the zero-phonon line by as much. In our tests in GaN, this method's emission peaks were 0.15 to 0.9 eV too low.", "A real Pr ion may take a hole itself, and turn tetravalent, so a state or level that has holes on other atoms may not be real. That near the valence-band top, and at so high a charge, (+2/0) may not lie in the gap at all, given the error of the correction for the cell's size.", "Br₂ and O₂ are taken as no richer than at 1000 K and 1 bar, and all else is at 0 K. With the Fermi level less than 1.35 eV below the conduction-band bottom its energy is below zero, so it would form until it had pushed the Fermi level back.", "The level (+2/0) lies inside r²SCAN's own valence band, and would leave the gap if it moved with that edge to HSE06's. By this method, the last hole at a charge of +2 is bound hardly more deeply, if at all, than one that traps itself in the perfect crystal, which gains 0.19 eV with its self-interaction avoided. So it may belong or pass to the host, and that charge may not be stable. Each charge's spin was chosen at a k-point that splits degenerate levels, and in PBEsol unless another came close there, so a higher one may be the true one. Only its likeliest places were calculated, so a lower one may have been missed. Only the nearest neighbours are listed, so longer bonds may be left out. HSE06 often makes so wide a gap too narrow, by a few tenths of an eV or, in the widest, by over 2 eV, so levels may lie further from one edge or both than is given, and one just inside the true gap may be missed. The edges' error also passes into the formation energies of charged states, and of those with a shallow or localised carrier."]}, "run_times": {"this_property": ["Our DFT code, r²SCAN single point, 2 runs (6 atoms): 6 s (64 k-points) and 9 s (294 k-points) on 4 vCPUs (AMD EPYC).", "Our DFT code, r²SCAN single point with band energies, 3 runs (6 atoms): from 5 s (144 k-points, bands at 4 k-points) to 8 s (64 k-points, bands at 66 k-points) on 4 vCPUs (AMD EPYC), summing to 20 s.", "Our DFT code, HSE06 single point with band energies (6 atoms, 75 k-points, bands at 3 k-points): 34 s on 16 vCPUs (AMD EPYC).", "Our DFT code, r²SCAN DFPT Γ-point phonons, permittivity and Born charges with their ground state (6 atoms, 64 k-points, 64-point k-mesh for the field's response in a reduced basis, 288-point k-mesh for the sum of the electric susceptibility): 91 s on 4 vCPUs (AMD EPYC).", "pydefect, finite-size charge corrections, 18 runs: 2 to 4 s each on 4 vCPUs (AMD EPYC), summing to 43 s.", "Our DFT code, r²SCAN+rVV10 single point, 6 runs (1 k-point): from 14 s (49 atoms, charged cell) to 23 s (48 atoms) on 16 vCPUs (Intel Xeon), summing to 1.8 min.", "Our DFT code, r²SCAN+rVV10 single point with band energies (6 atoms, 144 k-points, bands at 4 k-points): 15 s on 16 vCPUs (Intel Xeon).", "Its runs, timed or not, include those on the perfect crystal, and any on an element, but not those behind its hull of competing phases."]}}